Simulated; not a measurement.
{"formula": "CrGeNbO6", "space_group": "P4_2nm", "property": "magnetic ordering temperature, exchange couplings and magnons", "method": {"name": "r²SCAN+U (U = 1 eV on Cr) fit to collinear orders' energies, with a classical Monte Carlo", "program": "The DFT code and UppASD 6.0.2", "known_error": "On oxides and fluorides with a U it was mostly too low, and came within a quarter of the measured ordering temperature for 7 of 9 in our first test but only 1 of 11 in a second, where it gave 0.1 to 2 times the measured one, and it was far too high for a ferromagnetic iodide."}, "notes": ["These values belong to the calculated collinear order, which may well not be the real one, and another order would have others.", "The couplings are from the energies of collinear orders, with the relaxed crystal held. 14 runs were made, in cells of up to 36 atoms. The k-meshes have 24 to 75 points.", "The model leaves out anisotropy, which can hold a collinear order against a small gain.", "The Curie–Weiss temperature is much rougher than an ordering temperature, and can have the wrong sign where couplings compete.", "A coupling's neighbours are the number of such pairs that an atom of its first site has, on average.", "With the same couplings, quantum spins S would have mean-field and Curie–Weiss temperatures (S + 1)/S times as large as these classical ones.", "With a U the couplings and magnons may still be too strong. Classical spins order too low, which can hide that in the temperature.", "The remaining notes are on the crystal's structure and ground state.", "In our tests on oxides, the gap in r²SCAN with a U missed measured ones by 0.5 eV on average, and was about as often too wide as too narrow.", "r²SCAN+U can choose the wrong magnetic order, or give one to a crystal that really has none."], "caution": "Some of these results are doubtful; see the notes after them.", "values": {"neel_temperature_K": null, "mean_field_temperature_K": null, "curie_weiss_temperature_K": -26, "model_keeps_the_order": false, "magnon_bandwidth_meV": null, "mean_spins_with_what_they_induce_μB": {"Cr": 3.0}, "chief_couplings": [{"pair": "Cr–Cr", "distance_Å": 4.58, "neighbours": 4, "spins": "parallel", "J_meV": -0.37}, {"pair": "Cr–Cr", "distance_Å": 5.5, "neighbours": 4, "spins": "opposed", "J_meV": -0.65}, {"pair": "Cr–Cr", "distance_Å": 5.5, "neighbours": 4, "spins": "opposed", "J_meV": -0.39}, {"pair": "Cr–Cr", "distance_Å": 6.47, "neighbours": 2, "spins": "parallel", "J_meV": -0.53}, {"pair": "Cr–Cr", "distance_Å": 8.9, "neighbours": 2, "spins": "parallel", "J_meV": -0.06}]}, "structure": {"cell": {"a": 4.577, "c": 8.903}, "sites": [["Cr", "2a", 0, 0, 0], ["Ge", "2a", 0, 0, 0.3323], ["Nb", "2a", 0, 0, 0.6701], ["O", "4c", 0.1901, 0.1901, 0.1723], ["O", "4c", 0.1913, 0.1913, 0.4929], ["O", "4c", 0.2053, 0.2053, 0.8294]], "relaxed_in": "r²SCAN+U (U = 1 eV on Cr)", "starting_structure": "a calculated one from the Alexandria database"}, "ground_state": {"method": "r²SCAN+U", "program": "dft", "energy_above_hull_meV_per_atom": 22, "magnetic_order": "antiferromagnetic"}, "notes_on_the_results": {"notes": ["They are fitted to E = −Σ J e·e over pairs of unit vectors, so a positive J favours parallel spins. There are 5 couplings, out to 8.9 Å, which take in those of longer bonds. The fit has no separate term for 3 bonds within that reach, the shortest at 6.47 Å, so their couplings are either missing or taken in by others. The fit misses the energies by 0.00 meV per spin, where those energies span 4.2 meV per spin.", "All of one atom's couplings add up to: Cr +1.51 meV. In such a sum each counts as positive where it favours this order. In the model, parallel spins lie 4.2 meV per spin above this order, with the structure held.", "Cooled in UppASD, the model ends in a spiral or canted state, 0.35 meV per spin below this order. That gain is 31.5% of the cooled state's energy. In that state the Cr–Cr pairs at 5.50 Å that are opposed in this order have a mean cosine of −0.51, and the Cr–Cr pairs at 6.47 Å that are parallel in this order have a mean cosine of −0.36.", "In a classical Monte Carlo (UppASD) the cooled state orders at 3.3 K, against 8.6 K in mean field. Since that state isn't the collinear order that was calculated, neither of its temperatures is given as a value."]}, "run_times": {"this_property": ["r²SCAN+U single point, 9 runs (spin-polarised): from 21 s (18 atoms, 75 k-points) to 46 s (36 atoms, 32 k-points) on 4 vCPUs (AMD EPYC), summing to 5.7 min.", "r²SCAN+U single point, 5 runs (36 atoms, spin-polarised): from 21 s (24 k-points) to 26 s (32 k-points) on 16 vCPUs (AMD EPYC), summing to 2.0 min.", "UppASD, classical Heisenberg Monte Carlo temperature scan with the model's ground state (2 spins and 16 couplings per cell, supercells of some thousands of spins): 31 s on 16 vCPUs (AMD EPYC).", "Together these used 62 vCPU-minutes."]}}